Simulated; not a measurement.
{"formula": "Sr5Te4Se", "space_group": "I4/mmm", "property": "Bader charges", "method": {"name": "r²SCAN+rVV10, with Bader's analysis of the density", "program": "our DFT code", "known_error": "In our tests on over 100 crystals, our DFT code's and VASP's mean charges of an element differed by 0.01 e in the median, and by about 0.3 e at most, in perchlorates, where our DFT code's match a calculation with all the electrons."}, "notes": ["A Bader charge is not an oxidation state: in a salt it's usually smaller, and in an alloy it also counts how the atoms share the space.", "Our own script averages the atoms' charges, and gives any maximum of the density on a bond between two like atoms of a non-metal or metalloid to those atoms.", "The values leave out spin–orbit coupling.", "The remaining notes are on the crystal's structure and ground state.", "The gap in r²SCAN+rVV10 is typically 20 to 30% too narrow, by our tests.", "With spin–orbit coupling a gap in r²SCAN+rVV10 is usually too narrow, so it needn't be nearer the real one than the gap without."], "values": {"mean_charges_e": {"Sr": 1.49, "Te": -1.48, "Se": -1.53}, "mean_basin_volumes_Å3": {"Sr": 20.5, "Te": 52.3, "Se": 46.2}}, "structure": {"cell": {"a": 4.664, "c": 32.897}, "sites": [["Sr", "2a", 0, 0, 0], ["Sr", "4e", 0, 0, 0.2], ["Sr", "4e", 0, 0, 0.4043], ["Te", "4e", 0, 0, 0.099], ["Te", "4e", 0, 0, 0.3016], ["Se", "2b", 0, 0, 0.5]], "relaxed_in": "r²SCAN+rVV10", "starting_structure": "a calculated one from the Alexandria database"}, "ground_state": {"method": "r²SCAN+rVV10", "program": "our DFT code", "energy_above_hull_meV_per_atom": 19, "magnetic_order": "none"}, "run_times": {"this_property": ["Our DFT code, r²SCAN+rVV10 single point with Bader charges (10 atoms, 128 k-points): 32 s on 4 vCPUs (AMD EPYC)."]}}